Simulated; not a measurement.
{"formula": "Ca2YSc", "space_group": "P4mm", "property": "plasma frequency and Fermi velocity", "method": {"name": "r²SCAN", "program": "The DFT code and BoltzTraP2 26.3.1", "known_error": "In our tests on 28 metals, its plasma frequencies missed the measured ones by 13% in the median and were mostly too high, most of all in the magnets Fe and FeSn, at 1.7 and 2.6 times the measured."}, "notes": ["BoltzTraP2 interpolated the bands from 147 irreducible k-points. The sums over the Fermi surface are at 300 K, without spin–orbit coupling. The plasma frequency is Drude's, unscreened. All electrons are taken to have one mean free path λ, which isn't calculated. Correlations that make electrons heavier are left out.", "These are the figures of the magnetic order that is given, and can change much with that order.", "The remaining notes are on the crystal's structure and ground state.", "r²SCAN can give a metal moments that are too large, or that the real one lacks, and can choose the wrong order."], "structure": {"cell": {"a": 3.779, "c": 9.902}, "sites": [["Ca", "1a", 0, 0, 0], ["Ca", "1b", 0.5, 0.5, 0.2961], ["Y", "1a", 0, 0, 0.5686], ["Sc", "1b", 0.5, 0.5, 0.7641]], "relaxed_in": "r²SCAN", "starting_structure": "a calculated one from the Alexandria database"}, "values": {"plasma_frequency_eV": 2.16, "rms_fermi_velocity_1e5_m_per_s": 2.57, "resistivity_times_mean_free_path_1e-16_ohm_m2": 29.3, "lowest_plasma_frequency_eV": 1.4, "highest_plasma_frequency_eV": 2.45, "resistivity_times_mean_free_path_along_best_axis_1e-16_ohm_m2": 23.0, "resistivity_times_mean_free_path_along_worst_axis_1e-16_ohm_m2": 64.1, "spin_polarisation_of_current_percent": -30}, "ground_state": {"method": "r²SCAN", "program": "dft", "energy_above_hull_meV_per_atom": 104, "magnetic_order": "ferromagnetic"}, "notes_on_the_results": {"notes": ["The plasma frequency is 2.45 eV in the ab plane and 1.40 along c, with a root mean square of 2.16.", "The resistivity times λ is 23.0 × 10⁻¹⁶ Ω m² in the ab plane and 64.1 along c, with a harmonic mean of 29.3.", "The mean plasma frequency is 1.27 eV for the majority spin and 1.74 eV for the minority spin, which add in squares. In these sums the two spins have 0.30 and 0.66 states per eV and atom, with root-mean-square velocities of 2.73 and 2.50 × 10⁵ m/s. With one relaxation time, the current's spin polarisation is 30%, in favour of the minority spin."]}, "run_times": {"this_property": ["r²SCAN single point with band energies, 3 runs (4 atoms, 1,568 k-points, spin-polarised): from 22 s (bands at 60 k-points) to 43 s (bands at 320 k-points) on 16 vCPUs, summing to 96 s.", "BoltzTraP2, band interpolation and Boltzmann transport, 2 runs (4 atoms, 12 bands): 3 s (60 irreducible k-points) and 3 s (147 irreducible k-points) on 4 vCPUs (AMD EPYC).", "Together these used 26 vCPU-minutes."]}}